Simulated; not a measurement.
{"formula": "Ca4YS5", "space_group": "I4/mmm", "property": "surface energy and work function", "of": {"face": "(1 1 0)", "termination": "Ca4YS5, with Ca4YS5 at 2.82 Å beneath it as cut"}, "method": {"name": "r²SCAN on a slab", "program": "dft", "known_error": "In our r²SCAN tests, work functions were 0.2 eV too low on average and up to 0.7 (37 faces of 16 crystals), and five elements' mean surface energies within 21% of measurement; compounds' are untested."}, "notes": ["The surface stress is rough: in our test on one face of a metal, it went from 0.8 to 1.9 N/m with the mesh and the thickness.", "The cut breaks 10.0 Ca–S (2.82 Å) and 2.5 Y–S (2.82 Å) bonds per nm², for the two new faces together.", "The slab is bare and stoichiometric. A learned potential (PET-OMat) chose its cut and starting positions, from which r²SCAN relaxed it. A reconstruction may have been missed, and no other thickness was tried."], "structure": {"cell": {"a": 3.989, "c": 28.32}, "sites": [["Ca", "4e", 0, 0, 0.1997], ["Ca", "4e", 0, 0, 0.4003], ["Y", "2a", 0, 0, 0], ["S", "2b", 0, 0, 0.5], ["S", "4e", 0, 0, 0.0981], ["S", "4e", 0, 0, 0.3004]], "relaxed_in": "r²SCAN", "starting_structure": "a calculated one from the Alexandria database", "slab": {"atoms": 40, "thickness_A": 11.3, "surface_cell": {"a": 5.64, "b": 14.44, "gamma": 101.3}}}, "values": {"surface_energy_J_per_m2": 0.55, "work_function_eV": 2.08, "tensile_surface_stress_averaged_over_directions_N_per_m": 1.2, "outer_atoms_move_out_from_slab_middle_A": {"Ca": -0.06, "S": 0.06, "Y": -0.26}}, "ground_state": {"method": "r²SCAN", "program": "dft", "energy_above_hull_meV_per_atom": 10, "magnetic_order": "none"}, "run_times": {"this_property": ["The learned potential PET-OMat, first guess at the structure, which DFT may not use (10 atoms): 10 s on 4 vCPUs (Intel Xeon).", "The learned potential PET-OMat, screening and relaxations of candidate slabs, 3 runs (at most 112 atoms): from 41 s (1 face) to 3.4 min (14 faces) on 16 vCPUs (AMD EPYC), summing to 5.2 min.", "r²SCAN relaxation in a fixed cell, 5 runs (cell with vacuum): from 6 s (10 atoms, 100 k-points, 4 steps) to 2.5 min (60 atoms, 15 k-points, 5 steps) on 16 vCPUs, summing to 7.0 min.", "r²SCAN single point (10 atoms, 196 k-points, cell with vacuum): 22 s on 4 vCPUs (Intel Xeon).", "r²SCAN single point, 8 runs: from 16 s (10 atoms, 952 k-points) to 4.2 min (60 atoms, 28 k-points, cell with vacuum) on 16 vCPUs, summing to 9.3 min.", "Together these used 5.8 vCPU-hours.", "These runs were for 5 cuts of its faces together."]}}